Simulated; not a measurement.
{"formula": "ZrTi2Al", "space_group": "Amm2", "property": "orbital make-up of the electronic states", "method": {"name": "r²SCAN, with Löwdin's projections of the states", "program": "our DFT code", "known_error": "In our tests on 61 crystals, our DFT code and VASP agreed within 0.05 eV on a centre and 1 point on a share nine times in ten, but another choice of orbitals often changes a share by 10 to 60% of itself, and typically moves a centre by 0.1 eV, or by 0.3 for an early metal's d and 0.7 for a metal's p."}, "notes": ["Our DFT code projects the states on free atoms' orbitals, made orthogonal by Löwdin's method, and our own script averages over energy, so counts and shares are approximate.", "A shell's centre is the mean energy of the middle 80% of its filled states, over all its element's atoms, and its marks are the means around their 10% and 90% points. Its count includes its share of the bonds, so a formally empty shell has one too.", "Energies are from the Fermi level, and states are counted down to −17 eV. A shell may have gaps between its marks, so its centre is a mean and needn't be a level. Weight in a distant band can pull a mark far out, and the centre too.", "Densities of states are of both spins, and are converged to about 5%, except beside narrow peaks and in dips. Those at the Fermi level are averaged over about 0.1 eV, so beside a steep edge they take in its tail.", "The rest of the states lies in shells that aren't named, such as most elements' outer s, or in no orbital, as between the atoms. Most metals' empty p shells aren't projected on, so their neighbours' counts and shares take in part of that weight."], "caution": "The crystal's structure or ground state is in some doubt; see the notes after the results.", "values": {"filled_shells": {"Zr 4d": {"electrons_per_atom": 3.3, "centre_eV": -1.58, "lower_mark_eV": -3.8, "upper_mark_eV": -0.3}, "Ti 3d": {"electrons_per_atom": 2.9, "centre_eV": -1.14, "lower_mark_eV": -2.9, "upper_mark_eV": -0.2}, "Al 3p": {"electrons_per_atom": 2.5, "centre_eV": -2.3, "lower_mark_eV": -4.1, "upper_mark_eV": -0.8}}, "states_at_the_fermi_level_per_eV_per_atom": 0.55, "mean_states_per_eV_per_atom_in_ranges_from_the_fermi_level": {"−1.5 to 0 eV": 1.08, "−0.3 to 0 eV": 1.06, "0 to 0.3 eV": 0.48, "0 to 1.5 eV": 1.04}, "shares_at_the_fermi_level_percent": {"Ti 3d": 63, "Zr 4d": 22, "Al 3p": 6, "the rest": 8}, "states_at_the_fermi_level_per_eV_per_atom_of_its_element": {"Zr 4d": 0.48, "Ti 3d": 0.69, "Al 3p": 0.14}}, "structure": {"cell": {"a": 4.787, "b": 5.916, "c": 10.292}, "sites": [["Zr", "4d", 0, 0.2491, 0], ["Ti", "2a", 0, 0, 0.2432], ["Ti", "2b", 0.5, 0, 0.5916], ["Ti", "4e", 0.5, 0.2465, 0.826], ["Al", "2a", 0, 0, 0.7492], ["Al", "2b", 0.5, 0, 0.0858]], "relaxed_in": "r²SCAN", "starting_structure": "a calculated one from the Materials Project"}, "ground_state": {"method": "r²SCAN", "program": "our DFT code", "energy_above_hull_meV_per_atom": 49, "magnetic_order": "antiferromagnetic"}, "notes_on_the_results": {"notes": ["Within 1.5 eV of the Fermi level the density of states, per eV and atom and averaged over about 0.1 eV, is highest (1.60) at +0.90 eV. It stays above half of that from +0.28 to +1.18 eV. Within 1.5 eV of the Fermi level it is lowest (0.41) at +0.10 eV.", "The remaining notes are on the crystal's structure and ground state.", "Another structure of this formula, one from OQMD in space group Cmcm, lies 25 meV per atom below the crystal.", "DFT often gives a metal weak moments that the real one lacks, so this one's may not be real.", "In its magnetic order, a distortion shifts atoms by up to 0.01 Å, which is averaged out in the structure that is given."]}, "run_times": {"this_property": ["Our DFT code, r²SCAN single point with density of states (16 atoms, 192 k-points, 1,078-point k-mesh for the density of states, spin-polarised): 8.1 min on 16 vCPUs (Intel Xeon)."]}}